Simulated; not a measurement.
{"formula": "Cs2CeCu2Se4", "space_group": "C2/m", "property": "effective masses", "method": {"name": "r²SCAN+rVV10 without spin–orbit coupling or phonons, as the bare bands' conductivity masses, averaged over each edge's carriers at 300 K", "program": "The DFT code and BoltzTraP2 26.3.1"}, "notes": ["A carrier's mass is the harmonic mean over directions.", "The distance to the next band is the least at one k-point, among the states within 0.1 eV of the edge.", "Values are capped at 50 mₑ. A heavier mass is only rough, and the interpolation's noise can make it far too light.", "Coordinates of k are in the reciprocal axes of the conventional cell.", "The remaining notes are on the crystal's structure and ground state.", "r²SCAN leaves the 4f electron of trivalent Ce at the Fermi level, which can make an insulator a metal. A partly filled 4f shell has several states in r²SCAN, and a calculation can end in one that is up to 0.1 eV per atom above the lowest.", "r²SCAN+rVV10 puts Cu's and Ag's filled d levels too high, so such a compound's gap is typically 0.6 to 1.1 eV too narrow, and can close."], "caution": "Some of these results are doubtful; see the notes after them.", "structure": {"cell": {"a": 15.109, "b": 4.163, "c": 8.326, "beta": 108.1}, "sites": [["Cs", "4i", 0.1402, 0, 0.5603], ["Ce", "2a", 0, 0, 0], ["Cu", "4i", 0.324, 0, 0.018], ["Se", "4i", 0.1969, 0, 0.1527], ["Se", "4i", 0.4784, 0, 0.2251]], "relaxed_in": "r²SCAN+rVV10", "starting_structure": "a calculated one from the Alexandria database"}, "values": {"electron_mass_mₑ": 21, "electron_masses_by_direction_mₑ": {"along b": 7.3, "at 7° from c": "over 50", "at 7° from the normal to the bc plane": "over 50"}, "electron_density_of_states_mass_mₑ": 22, "effective_density_of_conduction_states_at_300_K_per_cm3": 2.6e+21, "conduction_bottom_at": "zone-boundary point k = (0.5, 0.5, 0)", "distance_to_the_next_conduction_band_eV": 0.0, "hole_mass_mₑ": 1.4, "hole_masses_by_direction_mₑ": {"along b": 0.49, "along a": 9.5, "normal to the ab plane": "over 50"}, "hole_density_of_states_mass_mₑ": 4.3, "effective_density_of_valence_states_at_300_K_per_cm3": 2.3e+20, "valence_top_at": "zone-boundary point k = (0, 0, 0.5)", "distance_to_the_next_valence_band_eV": 0.05}, "ground_state": {"method": "r²SCAN+rVV10", "program": "dft", "energy_above_hull_meV_per_atom": 0, "magnetic_order": "none"}, "notes_on_the_results": {"notes": ["Electrons, whose edge lies at the zone-boundary point k = (0.5, 0.5, 0): 7.28 mₑ along b, 530 at 7° from c and 1600 at 7° from the normal to the bc plane, with a harmonic mean of 21.4. Their density-of-states mass, with all bands and valleys, is 21.9 mₑ. At the edge's own wavevector, the next band lies 0.04 eV higher. Among the states within 0.1 eV of the edge, that vertical distance falls to zero.", "Holes, whose edge lies at the zone-boundary point k = (0, 0, 0.5): 0.49 mₑ along b, 9.50 along a and 180 normal to the ab plane, with a harmonic mean of 1.40. Their density-of-states mass, with all bands and valleys, is 4.34 mₑ. At the edge's own wavevector, the next band lies 0.28 eV lower. Among the states within 0.1 eV of the edge, that vertical distance falls to about 0.05 eV.", "The gap of these bands, 0.27 eV, is well under HSE06's with spin–orbit coupling, 1.01, so their edges may be other states than the real ones, or have other shapes.", "The conduction band may be cerium's 4f, which r²SCAN misplaces.", "The remaining notes are on the crystal's structure and ground state.", "Its Ce comes out tetravalent, with no moment, which is doubtful in a compound without N, O, F or Cl: in our tests Ce was trivalent in all 30 such compounds that had a gap and a measured structure, though most of their formulas ask for that. So the real crystal, if it exists, may have moments on Ce, and then a narrower gap or none, whatever the method's usual error."], "on_the_method": {"known_error": "We have no test on bands as narrow as its electrons', whose masses depend strongly on the functional, and whose real carriers often hop as small polarons."}}, "run_times": {"this_property": ["r²SCAN+rVV10 single point with band energies, 6 runs (9 atoms, 96 k-points): from 6 s (bands at 64 k-points) to 25 s (bands at 257 k-points) on 16 vCPUs, summing to 67 s.", "r²SCAN+rVV10 single point with band energies (9 atoms, 96 k-points, bands at 1 k-point): 17 s on 4 vCPUs (Intel Xeon).", "BoltzTraP2, band interpolation and Boltzmann transport (9 atoms, 9 bands, 642 irreducible k-points): 34 s on 4 vCPUs (AMD EPYC).", "Together these used 21 vCPU-minutes."]}}